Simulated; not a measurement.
{"formula": "CaAu2Si", "space_group": "Cmcm", "property": "plasma frequency and Fermi velocity", "method": {"name": "r²SCAN", "program": "The DFT code and BoltzTraP2 26.3.1", "known_error": "In our tests on 28 metals, its plasma frequencies missed the measured ones by 13% in the median and were mostly too high, most of all in the magnets Fe and FeSn, at 1.7 and 2.6 times the measured."}, "notes": ["BoltzTraP2 interpolated the bands from 1576 irreducible k-points. The sums over the Fermi surface are at 300 K, without spin–orbit coupling. The plasma frequency is Drude's, unscreened. All electrons are taken to have one mean free path λ, which isn't calculated. Correlations that make electrons heavier are left out."], "caution": "The crystal's structure or ground state is in some doubt; see the notes after the results.", "values": {"plasma_frequency_eV": 3.86, "rms_fermi_velocity_1e5_m_per_s": 6.41, "resistivity_times_mean_free_path_1e-16_ohm_m2": 22.4, "lowest_plasma_frequency_eV": 3.69, "highest_plasma_frequency_eV": 4.14, "resistivity_times_mean_free_path_along_best_axis_1e-16_ohm_m2": 18.0, "resistivity_times_mean_free_path_along_worst_axis_1e-16_ohm_m2": 30.6}, "structure": {"cell": {"a": 4.194, "b": 10.375, "c": 7.105}, "sites": [["Ca", "4c", 0, 0.0541, 0.25], ["Au", "8f", 0, 0.356, 0.051], ["Si", "4c", 0, 0.7681, 0.25]], "relaxed_in": "r²SCAN", "starting_structure": "a calculated one from the Alexandria database"}, "ground_state": {"method": "r²SCAN", "program": "dft", "energy_above_hull_meV_per_atom": 52, "magnetic_order": "none"}, "notes_on_the_results": {"notes": ["The plasma frequency is 4.14 eV along a, 3.73 along c and 3.69 along b, with a root mean square of 3.86. On their own k-mesh, these sums have 0.27 states per eV and atom at the Fermi level.", "The resistivity times λ is 18.0 × 10⁻¹⁶ Ω m² along a, 22.0 along c and 30.6 along b, with a harmonic mean of 22.4.", "The remaining notes are on the crystal's structure and ground state.", "Another structure of this formula, one from Alexandria in space group Cmcm too but with its atoms arranged differently, lies 13 meV per atom below the crystal."]}, "run_times": {"this_property": ["r²SCAN single point with band energies (8 atoms, 288 k-points, bands at 102 k-points): 22 s on 4 vCPUs (Intel Xeon).", "r²SCAN single point with band energies, 7 runs (8 atoms, 288 k-points): from 11 s to 47 s (both of those: bands at 320 k-points) on 16 vCPUs, summing to 2.5 min.", "BoltzTraP2, band interpolation and Boltzmann transport, 4 runs (8 atoms): from 6 s (4 bands, 102 irreducible k-points) to 17 s (5 bands, 1,576 irreducible k-points) on 4 vCPUs (Intel Xeon), summing to 40 s.", "Together these used 44 vCPU-minutes."]}}